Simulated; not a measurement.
{"formula": "Hf3Zr2Pt3", "space_group": "P6_3/mcm", "property": "Bader charges", "method": {"name": "r²SCAN, with Bader's analysis of the density", "program": "our DFT code", "known_error": "In our tests on over 100 crystals, our DFT code's and VASP's mean charges of an element differed by 0.01 e in the median, and by about 0.3 e at most, in perchlorates, where our DFT code's match a calculation with all the electrons."}, "notes": ["A Bader charge is not an oxidation state: in a salt it's usually smaller, and in an alloy it also counts how the atoms share the space.", "Our own script averages the atoms' charges, and gives any maximum of the density on a bond between two like atoms of a non-metal or metalloid to those atoms.", "Electrons between the atoms, as in an electride, count as an atom's unless the density has a maximum there.", "The values leave out spin–orbit coupling."], "values": {"mean_charges_e": {"Hf": 1.52, "Zr": 1.34, "Pt": -2.41}, "mean_basin_volumes_Å3": {"Hf": 16.1, "Zr": 13.5, "Pt": 26.8}}, "structure": {"cell": {"a": 8.217, "c": 5.325}, "sites": [["Hf", "6g", 0.2434, 0, 0.25], ["Zr", "4d", "1/3", "2/3", 0], ["Pt", "6g", 0.6076, 0, 0.25]], "relaxed_in": "r²SCAN", "starting_structure": "a calculated one, made by putting other elements into a structure from the Materials Project or the Crystallography Open Database and relaxing it with the learned potential PET-OMat"}, "ground_state": {"method": "r²SCAN", "program": "our DFT code", "energy_above_hull_meV_per_atom": 23, "magnetic_order": "none"}, "run_times": {"this_property": ["Our DFT code, r²SCAN single point with Bader charges (16 atoms, 324 k-points): 35 s on 4 vCPUs (AMD EPYC)."]}}